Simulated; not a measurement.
{"formula": "Ca5SnBr12", "space_group": "C2/m", "property": "Bader charges", "method": {"name": "r²SCAN+rVV10, with Bader's analysis of the density", "program": "our DFT code", "known_error": "In our tests on over 100 crystals, our DFT code's and VASP's mean charges of an element differed by 0.01 e in the median, and by about 0.3 e at most, in perchlorates, where our DFT code's match a calculation with all the electrons."}, "notes": ["Sites are numbered by element in the order of the structure's list, and are given only where an element's atoms differ by 0.05 e or more.", "A Bader charge is not an oxidation state: in a salt it's usually smaller, and in an alloy it also counts how the atoms share the space.", "Our own script averages the atoms' charges, and gives any maximum of the density on a bond between two like atoms of a non-metal or metalloid to those atoms.", "The values leave out spin–orbit coupling.", "The remaining notes are on the crystal's structure and ground state.", "The gap of a halide in r²SCAN+rVV10 is typically 25 to 35% too narrow, by our tests."], "structure": {"cell": {"a": 7.356, "b": 12.742, "c": 12.708, "beta": 101.12}, "sites": [["Ca", "2a", 0, 0, 0], ["Ca", "4g", 0, 0.3335, 0], ["Ca", "4h", 0, 0.1667, 0.5], ["Sn", "2d", 0, 0.5, 0.5], ["Br", "4i", 0.1996, 0, 0.6272], ["Br", "4i", 0.3749, 0, 0.1246], ["Br", "8j", 0.1254, 0.1666, 0.8762], ["Br", "8j", 0.2138, 0.3286, 0.6273]], "relaxed_in": "r²SCAN+rVV10", "starting_structure": "a calculated one from the Alexandria database"}, "values": {"mean_charges_e": {"Ca": 1.56, "Sn": 1.19, "Br": -0.75}, "charges_of_unlike_sites_e": {"Br1": -0.72, "Br2": -0.78, "Br3": -0.78, "Br4": -0.72}, "mean_basin_volumes_Å3": {"Ca": 13.8, "Sn": 23.3, "Br": 40.6}}, "ground_state": {"method": "r²SCAN+rVV10", "program": "our DFT code", "energy_above_hull_meV_per_atom": 7, "magnetic_order": "none"}, "run_times": {"this_property": ["Our DFT code, r²SCAN+rVV10 single point with Bader charges (18 atoms, 75 k-points): 21 s on 16 vCPUs (Intel Xeon)."]}}